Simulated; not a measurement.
{"formula": "Ag2InAlO4", "space_group": "P-3m1", "property": "point defect", "of": {"defect": "In on Al's site"}, "method": {"name": "HSE06 supercell at one k-point, with the atoms held where r²SCAN left them after a search in PBEsol, and corrected for its size", "program": "VASP 6.6.1, with our DFT code for the band gap and the permittivities, and pydefect 0.10.1 for the correction"}, "notes": ["Charges from +2 to −2 were calculated, in a supercell of 96 atoms whose images lie 10.6 Å apart. There, at one mean-value k-point, away from Γ, VASP relaxed 14 defect structures with PBEsol, and then, with r²SCAN, the best at each charge that the defect held. A relaxation stops, often at its first step in the second functional, once it is predicted to gain under 4 meV more in the first or 8 meV in the second, and that gain is counted. One that runs out of steps may have up to 50 meV left. The size correction (after Kumagai and Oba) uses a static permittivity of 7.8 to 10.8 by axis.", "VASP then ran HSE06 on one of the defect's structures and on the perfect cell, with the atoms held. Those are the states that were stable in r²SCAN or might become so, and the hybrid hasn't tested any other charge. The valence-band top is the perfect cell's highest level, moved by r²SCAN's step from its k-point to the true top, and the gap of 2.0 eV is HSE06's by our DFT code.", "An electron that might trap itself beside it wasn't sought. Only the nearest neighbours are listed, so longer bonds may be left out.", "The remaining notes are on the crystal's structure and ground state.", "r²SCAN puts Cu's and Ag's filled d levels too high, so such a compound's gap is typically 0.8 to 1.5 eV too narrow, and can close."], "structure": {"cell": {"a": 3.071, "c": 12.557}, "sites": [["Ag", "2d", "1/3", "2/3", 0.2604], ["In", "1a", 0, 0, 0], ["Al", "1b", 0, 0, 0.5], ["O", "2d", "1/3", "2/3", 0.094], ["O", "2d", "1/3", "2/3", 0.4279]], "relaxed_in": "r²SCAN", "starting_structure": "a calculated one from the Open Quantum Materials Database"}, "values": {"host_band_gap_eV": 2.04, "stable_charges": [0], "transition_levels": []}, "ground_state": {"method": "r²SCAN", "program": "our DFT code", "energy_above_hull_meV_per_atom": 96, "magnetic_order": "none"}, "notes_on_the_results": {"notes": ["The defect is neutral at every Fermi level, with no level found in the gap. No positive state was found to be stable in the gap. No negative state was found to be stable in the gap.", "Counting from the valence-band top, the study from r²SCAN's energies, in the same gap, has no level in the gap.", "At a charge of 0, it has 6 O at 2.18 Å, where Al had 6 O at 1.99 Å."], "on_the_method": {"known_error": "This sort of defect wasn't checked systematically, but donors' levels deeper than 0.1 eV were 0.3 eV from measured ones on average, and anion vacancies' 0.5 eV."}}, "run_times": {"this_property": ["Our DFT code, r²SCAN single point (8 atoms, 144 k-points): 8 s on 4 vCPUs (Intel Xeon).", "Our DFT code, HSE06 single point with band energies (8 atoms, 225 k-points, bands at 2 k-points): 27 s on 16 vCPUs (AMD EPYC).", "Our DFT code, r²SCAN single point with band energies (8 atoms, 225 k-points, bands at 4 k-points): 9 s on 4 vCPUs (Intel Xeon).", "Our DFT code, r²SCAN DFPT Γ-point phonons, permittivity and Born charges with their ground state (8 atoms, 225 k-points, further k-points of its own for the field's response): 31 s on 16 vCPUs (AMD EPYC).", "pydefect, finite-size charge corrections, 11 runs: 2 to 3 s each on 4 vCPUs (AMD EPYC), summing to 32 s.", "Its runs, timed or not, include those on the perfect crystal, and the semilocal search for the defect's structures."]}}